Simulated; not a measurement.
{"formula": "CoO", "space_group": "R-3m", "property": "sound speeds, the Debye temperature, and rough estimates of the thermal conductivity", "method": {"name": "Christoffel's equation for sound, starting from the crystal as relaxed in rVV10", "program": "VASP 6.6.1", "run_in": "rVV10", "by_quantity": ["Debye temperature, longitudinal speed of sound, transverse speed of sound: rVV10, from the elastic constants"], "in_general": "The elastic constants, from strained cells in the ground state's own method, give the speeds and the Debye temperature. Cahill's model gives the conductivity of a glass, and Slack's formula a rough one for the crystal, with no scattering calculated and the anharmonicity guessed from Poisson's ratio. In our test on 51 measured crystals, with r²SCAN's elastic constants, Slack's was typically off by a factor of 2.6, either way. The ground state's own program gives the stresses. Our own scripts fit the elastic constants to them, and apply the published formulas.", "caveats": ["The ground state's runs didn't search the filling of the open d or f shell, so a state of lower energy, perhaps with a gap, may have been missed."]}, "structure": {"cell": {"a": 2.855, "c": 8.025}, "sites": [["Co", "3a", 0, 0, 0], ["O", "3b", 0, 0, 0.5]], "relaxed_in": "rVV10", "starting_structure": "a measured one from the Crystallography Open Database"}, "values": {"longitudinal_sound_speed_of_a_polycrystal_in_km/s": 6.49, "shear_sound_speed_of_a_polycrystal_in_km/s": 3.2, "Debye_mean_of_the_sound_speeds_in_km/s": 3.56, "highest_sound_speed_in_any_direction_in_km/s": 7.39, "lowest_sound_speed_in_any_direction_in_km/s": 2.85, "acoustic_impedance_of_a_polycrystal_in_MRayl": 42.8, "Debye_temperature_from_the_elastic_constants_in_K": 502, "least_lattice_thermal_conductivity_at_300_K_by_Cahill's_model_in_W/(m_K)": 1.3, "lattice_thermal_conductivity_at_300_K_by_Slack's_formula_in_W/(m_K)": null}, "notes_on_the_results": {"notes": ["Sound, from the elastic constants by VASP's rVV10: in a polycrystal 6.49 km/s lengthwise and 3.20 in shear, from a bulk modulus of 187 GPa, a shear modulus of 67.5 GPa and a density of 6.59 g/cm³. Its acoustic impedance is 42.8 MRayl.", "The three waves' speeds in km/s are 6.03, 3.69 and 2.85 along a; 7.39, 3.53 and 3.53 along c. Over all directions they range from 2.85 to 7.39.", "Debye temperature: 502 K, from a mean speed of 3.56 km/s, which is over the single crystal's directions and weights the slowest waves most.", "Cahill's model gives 1.30 W/(m K) at 300 K for the conductivity that its lattice would have as a glass, which is roughly the least that it could have.", "In rVV10 it is a metal, whose electrons carry and scatter heat, so Slack's estimate is left out."]}, "run_times": {"this_calculation": ["The learned potential PET-OMat, finite-difference Hessian to precondition DFT's relaxation, 5 runs (4 atoms): 1 s each on 4 vCPUs (AMD EPYC), summing to 5 s.", "VASP, rVV10 relaxation in a fixed cell for the elastic constants, 5 runs (4 atoms, 26×26×26 k-mesh, spin-polarised, 1 step): 11 min to 1.9 h each on 16 vCPUs, summing to 7.3 h.", "Together these used 118 vCPU-hours."]}}